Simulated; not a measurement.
{"molecule": "PMe2(NEtMe)", "what": "How (ethylmethylamino)dimethylphosphine ionises, takes up an electron and breaks into ions, in the gas", "formula": "C5H14NP", "ligands": {"Me": "methyl", "NEtMe": "ethylmethylamido"}, "about": "Each species is calculated as one molecule in vacuum, in its lowest form found. Molecules are chosen to fill series, and some have never been made.", "series": ["The ions of MMe2(NEtMe), in the gas", "The ions of P(NEtMe)X2, in the gas", "The ions of PMe2X, in the gas", "Ions by the loss of Me from MMe2(NEtMe), in the gas", "Ions by the loss of X from P(NEtMe)X2, in the gas", "Ions by the loss of Me from PMe2X, in the gas", "Ions by the loss of NEtMe from MMe2(NEtMe), in the gas", "Ions by the loss of NEtMe from P(NEtMe)X2, in the gas", "Ions by the loss of X from PMe2X, in the gas"], "method": {"program": "PySCF 2.15.1, with density fitting. Our own code converges most of its orbitals, by direct minimisation, moves the atoms, and does some of its sums in a faster order.", "structures": "Relaxed in ωB97X-D3(BJ) and def2-TZVP (def2-SVP on C and H past 12 atoms), with core potentials beyond Kr, and with diffuse s and p functions for an anion. Differences of its forces gave the harmonic vibrations. Hirshfeld's charges and spins rest on spherical, spin-restricted Hartree–Fock atoms in their ground configurations, with fractional fillings.", "search": "A neutral's shapes, conformers and spins were searched with the learned potential OrbMol-v2, and then with DFT. Each ion was relaxed in its likely spins, first in def2-SVP, from the neutral's structure, from forms that the potential proposed and, with up to 8 atoms, from stretched and bent ones. It's the lowest form that any start reached, even if its bonds changed. Other isomers weren't searched for, and may lie lower.", "energies": "Differences of single points on those structures, with all electrons and scalar relativity (X2C), in x2c-TZVPPall with diffuse s, p and d functions (on H, x2c-TZVPall with a diffuse s). Each electronic state is the lowest found in ωB97X-D3(BJ), and the other methods start from it. Open shells are unrestricted, and so is a singlet where that was found to lower it. The main method is ωB97M-V, whose VV10 term is added after convergence, and B2GP-PLYP is a double hybrid. Each species has the spin that is lowest in ωB97M-V, unless all three other functionals put another lower. PBE0, and r²SCAN more so, tend to spread a hole or an extra electron too widely, which makes such ions too stable. An anion counts only if it holds its electron, in ωB97M-V and at its own structure, since the energy of one that doesn't depends on the basis.", "CCSD(T)": "On BHandHLYP's determinant of the same state, in x2c-QZVPPall with diffuse s to f functions (on H, x2c-TZVPPall with diffuse s and p). The empty orbitals are cut to the natural ones with fillings over about 10⁻⁴, and MP2 adds the rest. The valence is correlated, with the outer core of groups 1 to 12 and the filled d shell of groups 13 and 14. It isn't extrapolated to a complete basis.", "shared_terms": "Every method's value includes the same spin–orbit shift, from two-component X2C with Boettger's screening, in a split-valence basis, with 30% exact and 70% non-collinear Slater exchange, whose spin part is scaled where a transition metal's spin would otherwise change. In tests that scaling itself lowered a state by up to 0.14 eV (2% of an ionisation energy), and which states had it isn't recorded. The shift can also miss much of a degenerate level's lowering, which matters most in small radicals of heavy metals. Adiabatic values and thresholds are for 0 K, with the same unscaled zero-point energies. Vertical ones have none. An affinity is positive where the anion lies below the neutral.", "neutrals_whose_search_was_refined_in_PBE0-D3(BJ)_in_dft": ["PMe2(NEtMe)", "CH3", "PMe2", "NEtMe"]}, "checks_against_measurements": ["On 58 measured vertical ionisation energies of main-group molecules (all closed-shell, and mostly halides, hydrides and organics), ωB97M-V is off by a mean of 0.14 eV (1.3%), which passes the limit of 3% that was set beforehand, as do its trends. It had no case like this one, so this counts as unchecked.", "On 34 measured adiabatic ionisation energies of main-group molecules (mostly small hydrides, halides and alkyls, and none of Ga, In, Sn or Zn), ωB97M-V is off by a mean of 0.16 eV (1.6%), which passes the limit of 3% that was set beforehand, as do its trends. It had no case like this one, so this counts as unchecked.", "On 16 measured thresholds of dissociative ionisation (of halomethanes, three hydrides and three carbonyls), ωB97M-V is off by a mean of 0.25 eV (2.1%), which passes the limit of 3% that was set beforehand, as do its trends. It had no case like this one, so this counts as unchecked.", "Vertical affinities and the other thresholds have no check of their own."], "check_of_the_search": "120 of these molecules, of up to 25 atoms, were drawn at random and calculated again from other starts, with twice the search. Of 63 main-group ones, 59 kept their ionisation energies and adiabatic affinity within 0.05 eV (about 0.5% of an ionisation energy), and in 1 a value changed by over 0.2 eV or only one search found the ion. Of 57 with a transition metal, 54 kept their ionisation energies and adiabatic affinity within 0.05 eV (about 0.5% of an ionisation energy), and in none a value changed by over 0.2 eV or only one search found the ion.", "check_in_a_second_code": "Psi4 1.11 repeated ωB97M-V's single points for 56 small molecules drawn at random, from its own first guess and with no search for the electronic state. Of 99 adiabatic ionisation energies and affinities, 88 agree within 0.02 eV (about 0.2% of an ionisation energy, or 1% of an affinity), and 9 differ by over 0.1 eV. In 8 of those Psi4's total energies are the higher, as they would be if it stopped in a higher state. The median difference is 0.3 meV. ", "ionisation": {"vertical_ionisation_energy": {"eV": {"ωB97M-V": 8.14, "PBE0-D3(BJ)": 7.94, "r²SCAN-D4": 7.81, "B2GP-PLYP-D3(BJ)": 8.12, "CCSD(T)": 8.21}, "agreement": "They agree on its sign, and span 0.40 eV (5% of ωB97M-V's).", "of_which_eV": {"spin–orbit": 0.0}}, "adiabatic_ionisation_energy": {"eV": {"ωB97M-V": 7.12, "PBE0-D3(BJ)": 6.9, "r²SCAN-D4": 6.81, "B2GP-PLYP-D3(BJ)": 6.99, "CCSD(T)": 7.16}, "agreement": "They agree on its sign, and span 0.35 eV (5% of ωB97M-V's).", "of_which_eV": {"zero-point": 0.02, "spin–orbit": 0.0}}, "the_ion's_relaxation_from_the_neutral's_structure_in_ωB97M-V_eV": -1.04, "the_orbital_that_is_emptied_in_ωB97M-V": {"percent_on": {"N 2p": 65, "C 2p": 15, "H 1s": 11}, "rms_radius_Å": 1.7, "without_that_electron_it_is_a": "doublet"}}, "attachment": {"notes": ["At the neutral's structure, PMe2(NEtMe)⁻ isn't bound in these calculations, so no vertical affinity is given.", "No form of PMe2(NEtMe)⁻ was found that holds its electron and lies less than 1 eV above PMe2(NEtMe), in ωB97X-D3(BJ) and without zero-point energy."]}, "breaking": {"a_threshold_is": "The least energy that an electron has to bring, for two parts at rest in their lowest forms. An ion can appear later than that, since no barrier or rate of breaking is calculated, and attachment happens only at the molecule's resonances, which aren't calculated either. A negative threshold means that the step gives out energy. To break a bond into neutrals or an ion pair, an electron usually has to excite the molecule first, which can take several eV more than the energy given. Only the breaks that are listed were calculated, and another, such as one within a ligand or the loss of H2 or HX, may need less.", "breaks": [{"parts": [{"species": "PMe(NEtMe)", "name": "(ethylmethylamido)(methyl)phosphorus", "spins": {"PMe(NEtMe)": "doublet", "PMe(NEtMe)⁺": "singlet", "PMe(NEtMe)⁻": "singlet"}, "in_ωB97M-V_eV": {"adiabatic ionisation energy": 6.05, "adiabatic electron affinity": 0.51}}, {"species": "CH3", "name": "methyl radical", "spins": {"CH3": "doublet", "CH3⁺": "singlet", "CH3⁻": "singlet"}, "in_ωB97M-V_eV": {"adiabatic ionisation energy": 9.74, "adiabatic electron affinity": 0.05}}], "thresholds": [{"bond dissociation energy at 0 K": "PMe2(NEtMe) → PMe(NEtMe) + CH3", "eV": {"ωB97M-V": 2.99, "PBE0-D3(BJ)": 2.86, "r²SCAN-D4": 2.65, "B2GP-PLYP-D3(BJ)": 2.86, "CCSD(T)": 2.95}, "agreement": "They agree on its sign, and span 0.34 eV (11% of ωB97M-V's).", "of_which_eV": {"zero-point": -0.23, "spin–orbit": 0.0}}, {"dissociative ionisation": "e⁻ + PMe2(NEtMe) → PMe(NEtMe)⁺ + CH3 + 2 e⁻", "eV": {"ωB97M-V": 9.04, "PBE0-D3(BJ)": 9.06, "r²SCAN-D4": 8.85, "B2GP-PLYP-D3(BJ)": 8.92, "CCSD(T)": 9.02}, "agreement": "They agree on its sign, and span 0.21 eV (2% of ωB97M-V's).", "of_which_eV": {"zero-point": -0.19, "spin–orbit": 0.0}, "dissociation_energy_of_PMe2(NEtMe)⁺_into_these_in_ωB97M-V_eV": 1.92}, {"dissociative ionisation": "e⁻ + PMe2(NEtMe) → PMe(NEtMe) + CH3⁺ + 2 e⁻", "eV": {"ωB97M-V": 12.73, "PBE0-D3(BJ)": 12.85, "r²SCAN-D4": 12.8, "B2GP-PLYP-D3(BJ)": 12.63, "CCSD(T)": 12.76}, "agreement": "They agree on its sign, and span 0.22 eV (2% of ωB97M-V's).", "of_which_eV": {"zero-point": -0.19, "spin–orbit": 0.0}, "dissociation_energy_of_PMe2(NEtMe)⁺_into_these_in_ωB97M-V_eV": 5.61}, {"dissociative attachment": "e⁻ + PMe2(NEtMe) → PMe(NEtMe)⁻ + CH3", "eV": {"ωB97M-V": 2.49, "PBE0-D3(BJ)": 2.47, "r²SCAN-D4": 2.26, "B2GP-PLYP-D3(BJ)": 2.43, "CCSD(T)": 2.39}, "agreement": "They agree on its sign, and span 0.23 eV (9% of ωB97M-V's).", "of_which_eV": {"zero-point": -0.3, "spin–orbit": 0.0}}, {"dissociative attachment": "e⁻ + PMe2(NEtMe) → PMe(NEtMe) + CH3⁻", "eV": {"ωB97M-V": 2.94, "PBE0-D3(BJ)": 2.93, "r²SCAN-D4": 2.78, "B2GP-PLYP-D3(BJ)": 2.9, "CCSD(T)": 2.89}, "agreement": "They agree on its sign, and span 0.16 eV (5% of ωB97M-V's).", "of_which_eV": {"zero-point": -0.26, "spin–orbit": 0.0}}, {"ion pair": "e⁻ + PMe2(NEtMe) → PMe(NEtMe)⁺ + CH3⁻ + e⁻", "eV": {"ωB97M-V": 8.99, "PBE0-D3(BJ)": 9.13, "r²SCAN-D4": 8.98, "B2GP-PLYP-D3(BJ)": 8.97, "CCSD(T)": 8.97}, "agreement": "They agree on its sign, and span 0.16 eV (2% of ωB97M-V's).", "of_which_eV": {"zero-point": -0.22, "spin–orbit": 0.0}}]}, {"parts": [{"species": "PMe2", "name": "dimethylphosphorus", "spins": {"PMe2": "doublet", "PMe2⁺": "singlet", "PMe2⁻": "singlet"}, "in_ωB97M-V_eV": {"adiabatic ionisation energy": 7.76, "adiabatic electron affinity": 0.6}}, {"species": "NEtMe", "name": "ethylmethylaminyl radical", "spins": {"NEtMe": "doublet", "NEtMe⁺": "singlet", "NEtMe⁻": "singlet"}, "in_ωB97M-V_eV": {"adiabatic ionisation energy, to NEtMe⁺ (rearranged)": 5.19, "adiabatic electron affinity": 0.57}, "notes": ["NEtMe⁺ has 1 stretched or broken C–H bond (1.97 Å) and 1 new N–H contact at a bonding distance (1.02 Å).", "In the search's def2-SVP, the lowest form with the neutral's bonds is a triplet 3.6 eV higher, which may not be a minimum."]}], "thresholds": [{"bond dissociation energy at 0 K": "PMe2(NEtMe) → PMe2 + NEtMe", "eV": {"ωB97M-V": 2.97, "PBE0-D3(BJ)": 2.77, "r²SCAN-D4": 2.59, "B2GP-PLYP-D3(BJ)": 2.89, "CCSD(T)": 2.99}, "agreement": "They agree on its sign, and span 0.40 eV (13% of ωB97M-V's).", "of_which_eV": {"zero-point": -0.2, "spin–orbit": 0.0}}, {"dissociative ionisation": "e⁻ + PMe2(NEtMe) → PMe2⁺ + NEtMe + 2 e⁻", "eV": {"ωB97M-V": 10.73, "PBE0-D3(BJ)": 10.75, "r²SCAN-D4": 10.63, "B2GP-PLYP-D3(BJ)": 10.81, "CCSD(T)": 10.93}, "agreement": "They agree on its sign, and span 0.30 eV (3% of ωB97M-V's).", "of_which_eV": {"zero-point": -0.24, "spin–orbit": 0.0}, "dissociation_energy_of_PMe2(NEtMe)⁺_into_these_in_ωB97M-V_eV": 3.61}, {"dissociative ionisation": "e⁻ + PMe2(NEtMe) → PMe2 + NEtMe⁺ (rearranged) + 2 e⁻", "eV": {"ωB97M-V": 8.16, "PBE0-D3(BJ)": 8.05, "r²SCAN-D4": 7.95, "B2GP-PLYP-D3(BJ)": 8.06, "CCSD(T)": 8.2}, "agreement": "They agree on its sign, and span 0.25 eV (3% of ωB97M-V's).", "of_which_eV": {"zero-point": -0.07, "spin–orbit": 0.0}, "dissociation_energy_of_PMe2(NEtMe)⁺_into_these_in_ωB97M-V_eV": 1.04}, {"dissociative attachment": "e⁻ + PMe2(NEtMe) → PMe2⁻ + NEtMe", "eV": {"ωB97M-V": 2.36, "PBE0-D3(BJ)": 2.3, "r²SCAN-D4": 2.13, "B2GP-PLYP-D3(BJ)": 2.38, "CCSD(T)": 2.36}, "agreement": "They agree on its sign, and span 0.25 eV (11% of ωB97M-V's).", "of_which_eV": {"zero-point": -0.23, "spin–orbit": 0.0}}, {"dissociative attachment": "e⁻ + PMe2(NEtMe) → PMe2 + NEtMe⁻", "eV": {"ωB97M-V": 2.4, "PBE0-D3(BJ)": 2.28, "r²SCAN-D4": 2.08, "B2GP-PLYP-D3(BJ)": 2.32, "CCSD(T)": 2.36}, "agreement": "They agree on its sign, and span 0.32 eV (13% of ωB97M-V's).", "of_which_eV": {"zero-point": -0.28, "spin–orbit": 0.0}}, {"ion pair": "e⁻ + PMe2(NEtMe) → PMe2⁻ + NEtMe⁺ (rearranged) + e⁻", "eV": {"ωB97M-V": 7.56, "PBE0-D3(BJ)": 7.58, "r²SCAN-D4": 7.5, "B2GP-PLYP-D3(BJ)": 7.56, "CCSD(T)": 7.58}, "agreement": "They agree on its sign, and span 0.08 eV (1% of ωB97M-V's).", "of_which_eV": {"zero-point": -0.1, "spin–orbit": 0.0}}]}], "notes": ["In ωB97M-V the lowest dissociative ionisation here is e⁻ + PMe2(NEtMe) → PMe2 + NEtMe⁺ (rearranged) + 2 e⁻, at 8.16 eV. It's the lowest in the other methods too.", "Of the thresholds given, the lowest whose ion keeps its own bonds is e⁻ + PMe2(NEtMe) → PMe(NEtMe)⁺ + CH3 + 2 e⁻, at 9.04 eV.", "In ωB97M-V the lowest dissociative attachment here is e⁻ + PMe2(NEtMe) → PMe2⁻ + NEtMe, at 2.36 eV. Another is lower in PBE0-D3(BJ), r²SCAN-D4 and B2GP-PLYP-D3(BJ)."]}, "structures": [{"species": "PMe2(NEtMe)", "spin": "singlet", "in_ωB97X-D3(BJ)": {"parts": [{"part": "P", "count": 1, "Hirshfeld_charge_e": 0.14}, {"part": "Me", "count": 2, "distances_Å": {"P–C": 1.836}, "Hirshfeld_charge_e": -0.04}, {"part": "NEtMe", "count": 1, "distances_Å": {"P–N": 1.701}, "Hirshfeld_charge_e": -0.06}], "angles_degrees": {"C–P–C": [98], "C–P–N": [102, 105]}, "zero_point_energy_eV": 5.117, "atoms_Å": "P 0.000 0.000 0.000; C -1.173 1.212 0.725; H -0.797 1.510 1.716; H -1.297 2.121 0.116; H -2.153 0.732 0.859; C 1.423 1.139 -0.275; H 1.144 2.055 -0.819; H 1.837 1.429 0.704; H 2.214 0.617 -0.835; C 0.865 -1.824 -2.799; C -0.485 -1.582 -2.123; N -0.655 -0.250 -1.550; C -0.781 0.824 -2.516; H 1.042 -1.116 -3.623; H 0.915 -2.843 -3.217; H 1.686 -1.716 -2.072; H -1.302 -1.749 -2.849; H -0.625 -2.313 -1.312; H -1.550 0.566 -3.264; H 0.158 1.045 -3.060; H -1.104 1.749 -2.019"}}, {"species": "PMe2(NEtMe)⁺", "spin": "doublet", "⟨S²⟩_in_ωB97M-V": 0.76, "starts_relaxed": {"by the learned potential": 26, "by DFT": 3}, "in_ωB97X-D3(BJ)": {"parts": [{"part": "P", "count": 1, "Hirshfeld_charge_e": 0.4, "Hirshfeld_spin": 0.49}, {"part": "Me", "count": 2, "distances_Å": {"P–C": 1.801}, "Hirshfeld_charge_e": 0.13, "Hirshfeld_spin": 0.07}, {"part": "NEtMe", "count": 1, "distances_Å": {"P–N": 1.646}, "Hirshfeld_charge_e": 0.33, "Hirshfeld_spin": 0.35}], "angles_degrees": {"C–P–C": [109], "C–P–N": [109, 110]}, "zero_point_energy_eV": 5.141, "atoms_Å": "P 0.000 0.000 0.000; C 1.383 -0.950 -0.654; H 1.042 -1.419 -1.589; H 1.676 -1.748 0.042; H 2.240 -0.292 -0.866; C -0.543 1.180 -1.253; H -0.753 0.603 -2.166; H 0.252 1.915 -1.454; H -1.467 1.690 -0.952; C 0.870 -0.907 3.134; C 1.473 0.200 2.276; N 0.500 0.808 1.344; C -0.304 1.902 1.900; H 0.539 -1.758 2.517; H 0.008 -0.545 3.712; H 1.623 -1.277 3.846; H 2.330 -0.167 1.694; H 1.847 1.024 2.902; H -1.088 2.212 1.199; H -0.778 1.587 2.841; H 0.355 2.761 2.097"}}], "run_times": ["ωB97X-D3(BJ) relaxations of a neutral species, with its vibrations, and its single points in four functionals and with spin–orbit coupling, and its ions at that structure, its Hartree–Fock orbitals and its dipole in small fields, in PySCF, 2 runs (17 to 21 atoms): 499 to 562 s each on 8 vCPUs (AMD EPYC).", "CCSD(T) in a quadruple-zeta basis, in PySCF, 8 runs (17 to 21 atoms): 286 to 5,270 s each on 16 vCPUs (AMD EPYC, Intel Xeon).", "search over the ions' shapes, conformers and spins, with the learned potential OrbMol-v2, 5 runs (4 to 21 atoms): 24 to 121 s each on 4 vCPUs (AMD EPYC).", "ωB97X-D3(BJ) relaxations of a cation, with its vibrations, and its single points in four functionals and with spin–orbit coupling, in PySCF, 2 runs (17 to 21 atoms): 395 to 1,107 s each on 8 vCPUs (AMD EPYC).", "ωB97X-D3(BJ) relaxations of an anion, in PySCF (21 atoms): 204 s on 8 vCPUs (AMD EPYC).", "search over shapes, conformers and spins, with the learned potential OrbMol-v2 (17 atoms): 39 s on 4 vCPUs (AMD EPYC).", "ωB97X-D3(BJ) relaxations of an anion, with its vibrations, and its single points in four functionals and with spin–orbit coupling, in PySCF (17 atoms): 486 s on 8 vCPUs (AMD EPYC).", "ωB97X-D3(BJ) relaxations of a neutral species, with its vibrations, and its single points in four functionals and with spin–orbit coupling, and its ions at that structure, its Hartree–Fock orbitals and its dipole in small fields, in PySCF, 3 runs (4 to 12 atoms): 35 to 809 s each on 4 vCPUs (AMD EPYC).", "CCSD(T) in a quadruple-zeta basis, in PySCF, 6 runs (4 to 9 atoms): 9 to 168 s each on 4 vCPUs (AMD EPYC).", "ωB97X-D3(BJ) relaxations of a cation, with its vibrations, and its single points in four functionals and with spin–orbit coupling, in PySCF, 3 runs (4 to 12 atoms): 17 to 528 s each on 4 vCPUs (AMD EPYC).", "ωB97X-D3(BJ) relaxations of an anion, with its vibrations, and its single points in four functionals and with spin–orbit coupling, in PySCF, 3 runs (4 to 12 atoms): 29 to 595 s each on 4 vCPUs (AMD EPYC, Intel Xeon).", "CCSD(T) in a quadruple-zeta basis, in PySCF, 3 runs (12 atoms): 51 to 526 s each on 8 vCPUs (AMD EPYC)."]}